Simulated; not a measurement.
{"series": "O replaced by S, on bare monoclinic HfO₂(-111)", "what_changes": "the coverage", "about": "These values are gathered from the members' own records, and the series may have further members that aren't given here. A pair of members is compared in the methods that have both. The methods disagree on it if two put it in opposite orders, each by more than any stated margin, and it's otherwise too close to tell if one is within that margin. Signs are counted likewise. A percentage is null where the mean size is within the margin. Agreement between methods doesn't show that they're right.", "quantities": [{"quantity": "the mean energy of O(surface) + H₂S(g) → S(surface) + H₂O(g), in eV", "methods_and_checks": ["r²SCAN+rVV10, on the lowest structures that a search on learned potentials and DFT's relaxations found. A mean or a change counts from the starting surface. RPBE, rev-vdW-DF2 and HSE06 are single points on the r²SCAN+rVV10 structures and lattice, and of those only rev-vdW-DF2 has dispersion. The cell keeps the untreated lattice, so a modified layer can be strained. Energies have no zero-point, thermal or spin–orbit terms, and none is a barrier. These values haven't been checked against measurements."], "members": [{"member": "0.8 per nm², or 1/3 for each (1×1) cell of the unreconstructed face", "note": "The added atoms lie on the surface, and break none of its back bonds.", "r²SCAN+rVV10": -0.47, "RPBE": -0.26, "rev-vdW-DF2": -0.34, "HSE06": -0.51}, {"member": "1.5 per nm², or 2/3 for each (1×1) cell of the unreconstructed face", "note": "The added atoms lie on the surface, and break none of its back bonds.", "r²SCAN+rVV10": -0.4, "RPBE": -0.2, "rev-vdW-DF2": -0.27, "HSE06": -0.43}, {"member": "3.1 per nm², or 4/3 for each (1×1) cell of the unreconstructed face", "note": "The added atoms lie on the surface, and break none of its back bonds.", "r²SCAN+rVV10": -0.16, "RPBE": 0.03, "rev-vdW-DF2": -0.06, "HSE06": -0.19}, {"member": "5.3 per nm², or 7/3 for each (1×1) cell of the unreconstructed face", "note": "The added atoms lie on the surface, and break none of its back bonds.", "r²SCAN+rVV10": 0.14, "RPBE": 0.29, "rev-vdW-DF2": 0.2, "HSE06": 0.1}, {"member": "6.9 per nm², or 3 for each (1×1) cell of the unreconstructed face", "note": "Back bonds broken in the cell, besides those of the atoms that were exchanged: 3. Added atoms that lie beneath a neighbour: 2. Atoms other than H, N, O, S and halogens that lie over 1.2 Å from the starting places that they best match: 1 Hf (up to 1.5 Å). A structure with no broken back bond, and no added atom beneath a neighbour, is within 0.01 eV for each added atom, which is too near to rank.", "r²SCAN+rVV10": 0.29, "RPBE": 0.32, "rev-vdW-DF2": 0.31, "HSE06": 0.22}, {"member": "10.7 per nm², or 14/3 for each (1×1) cell of the unreconstructed face", "note": "Back bonds broken in the cell, besides those of the atoms that were exchanged: 4. Added atoms that lie beneath a neighbour: 3. Atoms other than H, N, O, S and halogens that lie over 1.2 Å from the starting places that they best match: 2 Hf (up to 1.5 Å).", "r²SCAN+rVV10": 0.54, "RPBE": 0.59, "rev-vdW-DF2": 0.52, "HSE06": 0.49}], "agreement": {"margin": 0.03, "all methods": {"on_each_member's_sign": {"agree": 5, "disagree": 0, "too_close_to_tell": 1}, "on_each_pair's_order": {"agree": 14, "disagree": 0, "too_close_to_tell": 1}}, "RPBE against r²SCAN+rVV10": {"on_each_member's_sign": {"agree": 5, "disagree": 0, "too_close_to_tell": 1}, "on_each_pair's_order": {"agree": 14, "disagree": 0, "too_close_to_tell": 1}, "mean_difference": 0.138, "mean_absolute_difference_as_percent_of_the_mean_size": 41.5, "mean_absolute_difference_in_changes_between_members_as_percent_of_their_mean_size": 18.7}, "rev-vdW-DF2 against r²SCAN+rVV10": {"on_each_member's_sign": {"agree": 6, "disagree": 0}, "on_each_pair's_order": {"agree": 15, "disagree": 0}, "mean_difference": 0.07, "mean_absolute_difference_as_percent_of_the_mean_size": 23.0, "mean_absolute_difference_in_changes_between_members_as_percent_of_their_mean_size": 15.1}, "HSE06 against r²SCAN+rVV10": {"on_each_member's_sign": {"agree": 6, "disagree": 0}, "on_each_pair's_order": {"agree": 15, "disagree": 0}, "mean_difference": -0.0433, "mean_absolute_difference_as_percent_of_the_mean_size": 13.0, "mean_absolute_difference_in_changes_between_members_as_percent_of_their_mean_size": 3.5}}}, {"quantity": "the rise of the vacuum level over the slab's inside, in eV", "methods_and_checks": [{"for": ["0.8 per nm², or 1/3 for each (1×1) cell of the unreconstructed face", "1.5 per nm², or 2/3 for each (1×1) cell of the unreconstructed face", "3.1 per nm², or 4/3 for each (1×1) cell of the unreconstructed face", "5.3 per nm², or 7/3 for each (1×1) cell of the unreconstructed face"], "about": "r²SCAN+rVV10, on the lowest structures that a search on learned potentials and DFT's relaxations found. A mean or a change counts from the starting surface. RPBE, rev-vdW-DF2 and HSE06 are single points on the r²SCAN+rVV10 structures and lattice, and of those only rev-vdW-DF2 has dispersion. The cell keeps the untreated lattice, so a modified layer can be strained. Energies have no zero-point, thermal or spin–orbit terms, and none is a barrier. These values haven't been checked against measurements."}, {"for": ["6.9 per nm², or 3 for each (1×1) cell of the unreconstructed face", "10.7 per nm², or 14/3 for each (1×1) cell of the unreconstructed face"], "about": "r²SCAN+rVV10, on the lowest structures that a search on learned potentials and DFT's relaxations found. A mean or a change counts from the starting surface. RPBE, rev-vdW-DF2 and HSE06 are single points on the r²SCAN+rVV10 structures and lattice, and of those only rev-vdW-DF2 has dispersion. The cell keeps the untreated lattice, so a modified layer can be strained. Energies have no zero-point, thermal or spin–orbit terms, and none is a barrier. These values haven't been checked against measurements. A rebuilt layer's shift of levels depends on the structure that its search ended in, which all the methods share. In 76 such layers a second search moved it by a mean 22% (0.24 eV) in r²SCAN+rVV10, and by up to 2 eV, with a change of sign. It moved 78 plain overlayers' shifts by a mean 4%, and seven of those by 0.05 to 0.5 eV."}], "members": [{"member": "0.8 per nm², or 1/3 for each (1×1) cell of the unreconstructed face", "r²SCAN+rVV10": 0.25, "RPBE": 0.25, "rev-vdW-DF2": 0.23, "HSE06": 0.26}, {"member": "1.5 per nm², or 2/3 for each (1×1) cell of the unreconstructed face", "r²SCAN+rVV10": 0.48, "RPBE": 0.48, "rev-vdW-DF2": 0.43, "HSE06": 0.5}, {"member": "3.1 per nm², or 4/3 for each (1×1) cell of the unreconstructed face", "r²SCAN+rVV10": 0.92, "RPBE": 0.91, "rev-vdW-DF2": 0.82, "HSE06": 0.95}, {"member": "5.3 per nm², or 7/3 for each (1×1) cell of the unreconstructed face", "r²SCAN+rVV10": 1.41, "RPBE": 1.39, "rev-vdW-DF2": 1.26, "HSE06": 1.47}, {"member": "6.9 per nm², or 3 for each (1×1) cell of the unreconstructed face", "r²SCAN+rVV10": 1.0, "RPBE": 1.01, "rev-vdW-DF2": 0.89, "HSE06": 1.02}, {"member": "10.7 per nm², or 14/3 for each (1×1) cell of the unreconstructed face", "r²SCAN+rVV10": 1.18, "RPBE": 1.18, "rev-vdW-DF2": 1.04, "HSE06": 1.2}], "agreement": {"margin": 0.03, "all methods": {"on_each_member's_sign": {"agree": 6, "disagree": 0}, "on_each_pair's_order": {"agree": 15, "disagree": 0}}, "RPBE against r²SCAN+rVV10": {"on_each_member's_sign": {"agree": 6, "disagree": 0}, "on_each_pair's_order": {"agree": 15, "disagree": 0}, "mean_difference": -0.00333, "mean_absolute_difference_as_percent_of_the_mean_size": 0.8, "mean_absolute_difference_in_changes_between_members_as_percent_of_their_mean_size": 2.3}, "rev-vdW-DF2 against r²SCAN+rVV10": {"on_each_member's_sign": {"agree": 6, "disagree": 0}, "on_each_pair's_order": {"agree": 15, "disagree": 0}, "mean_difference": -0.095, "mean_absolute_difference_as_percent_of_the_mean_size": 10.9, "mean_absolute_difference_in_changes_between_members_as_percent_of_their_mean_size": 11.7}, "HSE06 against r²SCAN+rVV10": {"on_each_member's_sign": {"agree": 6, "disagree": 0}, "on_each_pair's_order": {"agree": 15, "disagree": 0}, "mean_difference": 0.0267, "mean_absolute_difference_as_percent_of_the_mean_size": 3.1, "mean_absolute_difference_in_changes_between_members_as_percent_of_their_mean_size": 3.5}}}, {"quantity": "the mean energy of O(surface) + H₂S(g) → S(surface) + H₂O(g), with the RPA, in eV", "methods_and_checks": ["r²SCAN+rVV10, as for the other mean energy. The RPA is exact exchange and the random-phase approximation's correlation on PBEsol's orbitals, in the DFT code, as single points without spin on the r²SCAN+rVV10 structures, and rSE adds renormalised single excitations. The slabs have one shifted k-point, or 2×2 where that needed a large correction, and 10 Å or more of vacuum, and the response a cutoff of 200 eV, with the DFT code's own corrections for the mesh and that cutoff. A 2×2 mesh moved three such energies by at most 2%, and six with large corrections by 1 to 22% (about 0.02 eV at most). 400 eV moved three on Si(100) by about 1%. These values haven't been checked against measurements."], "members": [{"member": "0.8 per nm², or 1/3 for each (1×1) cell of the unreconstructed face", "note": "rSE may overbind on a metal with an empty d shell: against 13 measured adsorptions on TiO₂ it did so by a mean 29% (0.23 eV), where the plain RPA erred by 8%.", "r²SCAN+rVV10": -0.47, "RPA": -0.42, "RPA+rSE": -0.18}, {"member": "1.5 per nm², or 2/3 for each (1×1) cell of the unreconstructed face", "note": "rSE may overbind on a metal with an empty d shell: against 13 measured adsorptions on TiO₂ it did so by a mean 29% (0.23 eV), where the plain RPA erred by 8%.", "r²SCAN+rVV10": -0.4, "RPA": -0.35, "RPA+rSE": -0.12}, {"member": "3.1 per nm², or 4/3 for each (1×1) cell of the unreconstructed face", "note": "rSE may overbind on a metal with an empty d shell: against 13 measured adsorptions on TiO₂ it did so by a mean 29% (0.23 eV), where the plain RPA erred by 8%.", "r²SCAN+rVV10": -0.16, "RPA": -0.12, "RPA+rSE": 0.09}, {"member": "5.3 per nm², or 7/3 for each (1×1) cell of the unreconstructed face", "note": "rSE may overbind on a metal with an empty d shell: against 13 measured adsorptions on TiO₂ it did so by a mean 29% (0.23 eV), where the plain RPA erred by 8%.", "r²SCAN+rVV10": 0.14, "RPA": 0.14, "RPA+rSE": 0.33}, {"member": "6.9 per nm², or 3 for each (1×1) cell of the unreconstructed face", "note": "rSE may overbind on a metal with an empty d shell: against 13 measured adsorptions on TiO₂ it did so by a mean 29% (0.23 eV), where the plain RPA erred by 8%.", "r²SCAN+rVV10": 0.29, "RPA": 0.29, "RPA+rSE": 0.47}, {"member": "10.7 per nm², or 14/3 for each (1×1) cell of the unreconstructed face", "note": "rSE may overbind on a metal with an empty d shell: against 13 measured adsorptions on TiO₂ it did so by a mean 29% (0.23 eV), where the plain RPA erred by 8%.", "r²SCAN+rVV10": 0.54, "RPA": 0.52, "RPA+rSE": 0.67}], "agreement": {"margin": 0.03, "all methods": {"on_each_member's_sign": {"agree": 5, "disagree": 1}, "on_each_pair's_order": {"agree": 15, "disagree": 0}}, "RPA against r²SCAN+rVV10": {"on_each_member's_sign": {"agree": 6, "disagree": 0}, "on_each_pair's_order": {"agree": 15, "disagree": 0}, "mean_difference": 0.02, "mean_absolute_difference_as_percent_of_the_mean_size": 8.0, "mean_absolute_difference_in_changes_between_members_as_percent_of_their_mean_size": 7.3}, "RPA+rSE against r²SCAN+rVV10": {"on_each_member's_sign": {"agree": 5, "disagree": 1}, "on_each_pair's_order": {"agree": 15, "disagree": 0}, "mean_difference": 0.22, "mean_absolute_difference_as_percent_of_the_mean_size": 66.0, "mean_absolute_difference_in_changes_between_members_as_percent_of_their_mean_size": 15.6}}}]}